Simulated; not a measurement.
{"formula": "Cs2NaYF6", "space_group": "Fm-3m", "property": "band gap", "method": {"name": "HSE06, without phonons or spin–orbit coupling, but for the values that name the coupling", "program": "dft"}, "values": {"band_gap_eV": 9.3, "gap_type": "direct", "valence_top_at": "Γ", "conduction_bottom_at": "Γ", "least_direct_gap_eV": 9.3, "band_gap_with_spin_orbit_eV": 9.28}, "structure": {"cell": {"a": 9.025}, "sites": [["Cs", "8c", 0.25, 0.25, 0.25], ["Na", "4a", 0, 0, 0], ["Y", "4b", 0.5, 0.5, 0.5], ["F", "24e", 0.2589, 0, 0]], "relaxed_in": "r²SCAN", "starting_structure": "a calculated one from the Materials Project"}, "ground_state": {"method": "r²SCAN", "program": "dft", "energy_above_hull_meV_per_atom": 0, "band_gap_eV": 8.1, "magnetic_order": "none"}, "notes_on_the_results": {"notes": ["The gap with spin–orbit coupling is HSE06's, less the 0.02 eV that the coupling takes from the gap in r²SCAN on this structure."], "on_the_method": {"known_error": "In our tests on 19 halides to which it gave over 6 eV, HSE06 was 2 eV narrower than the measured gap on average."}}, "run_times": {"this_property": ["HSE06 single point with band energies (10 atoms, 3×3×3 k-mesh, bands at 3 k-points): 9 s on 16 vCPUs (Intel Xeon).", "r²SCAN+SOC single point with band energies (10 atoms, 4×4×4 k-mesh, with a search for the band edges over many further k-points): 6 s on 16 vCPUs (AMD EPYC).", "Together these used 4.0 vCPU-minutes.", "Of these, the runs added for a study of the band edges with spin–orbit coupling (methods run: r²SCAN+SOC) used 96 vCPU-seconds.", "A calculation may also rest on runs that weren't added for it."]}}